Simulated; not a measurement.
{"formula": "CuRuF6", "space_group": "P-1", "property": "orbital make-up of the electronic states", "method": {"name": "r²SCAN+U (U = 3 eV on Cu), with Löwdin's projections of the states", "program": "our DFT code", "known_error": "In our tests on eleven compounds of Cr to Ni, VASP's U, which acts on other orbitals than our DFT code's, gave the d states 1 to 9 points more of the valence edge, in one made the lowest empty state another band's, and moved the d states' centre up by up to 0.4 eV and the anion's p down by up to 0.6 in the five where those were compared, while another choice of orbitals often changes a share by 10 to 60% of itself."}, "notes": ["Our DFT code projects the states on free atoms' orbitals, made orthogonal by Löwdin's method, and our own script averages over energy, so counts and shares are approximate.", "A shell's centre is the mean energy of the middle 80% of its filled states, over all its element's atoms, and its marks are the means around their 10% and 90% points. Its count includes its share of the bonds, so a formally empty shell has one too.", "What a shell has below the lowest energy that is counted, as in the 2s bands of N, O and F, is left out, so its count can be short.", "Energies are from the valence-band top, and states are counted down to −12 eV. A shell may have gaps between its marks, so its centre is a mean and needn't be a level. Weight in a distant band can pull a mark far out, and the centre too.", "The U lowers the filled states of the shell that it acts on and raises the empty ones, so these figures depend on its size.", "The shares of the highest filled and the lowest empty state are means over any states that are degenerate with them. Those within 0.3 eV can differ, since a flatter band nearby can outweigh that state.", "The rest of the states lies in shells that aren't named, such as most elements' outer s, or in no orbital, as between the atoms. Most metals' empty p shells aren't projected on, so their neighbours' counts and shares take in part of that weight.", "The remaining notes are on the crystal's structure and ground state.", "r²SCAN+U can choose the wrong magnetic order, or give one to a crystal that really has none.", "Where Cu is beyond divalent, the gap and the moments can be false: r²SCAN with a U gave both to LaCuO₃, whose films are paramagnetic metals (Wang et al., arXiv:2504.07369, 2025).", "With a U, an order of the d orbitals can distort a crystal far more than it really does."], "caution": "The crystal's structure or ground state is in some doubt; see the notes after the results.", "values": {"filled_shells": {"Cu 3d": {"electrons_per_atom": 9.1, "centre_eV": -4.24, "lower_mark_eV": -6.8, "upper_mark_eV": -2.5}, "Ru 4d": {"electrons_per_atom": 5.5, "centre_eV": -3.94, "lower_mark_eV": -7.6, "upper_mark_eV": -0.4}, "F 2p": {"electrons_per_atom": 5.6, "centre_eV": -4.89, "lower_mark_eV": -7.2, "upper_mark_eV": -2.9}}, "shares_within_0.3_eV_of_the_valence_band_top_percent": {"Ru 4d": 70, "F 2p": 23, "Cu 3d": 5, "the rest": 3}, "shares_within_0.3_eV_of_the_conduction_band_bottom_percent": {"Ru 4d": 65, "F 2p": 22, "Cu 3d": 11, "the rest": 2}, "shares_of_the_highest_filled_state_percent": {"Ru 4d": 73, "F 2p": 26, "the rest": 2}, "shares_of_the_lowest_empty_state_percent": {"Ru 4d": 48, "Cu 3d": 32, "F 2p": 17, "the rest": 3}, "other_spins_edge_below_the_valence_band_top_eV": 0.74, "other_spins_edge_above_the_conduction_band_bottom_eV": 1.47, "top_and_bottom_have_opposite_spins": false}, "structure": {"cell": {"a": 4.896, "b": 4.971, "c": 5.287, "alpha": 115.68, "beta": 90.03, "gamma": 117.79}, "sites": [["Cu", "1a", 0, 0, 0], ["Ru", "1f", 0.5, 0, 0.5], ["F", "2i", 0.11, 0.8693, 0.2597], ["F", "2i", 0.2592, 0.8622, 0.7604], ["F", "2i", 0.4145, 0.5458, 0.2679]], "relaxed_in": "r²SCAN+U (U = 3 eV on Cu)", "starting_structure": "a calculated one from the Open Quantum Materials Database"}, "ground_state": {"method": "r²SCAN+U", "program": "our DFT code", "energy_above_hull_meV_per_atom": 0, "magnetic_order": "ferromagnetic", "kind_of_order_is_decided_in_this_method": false}, "notes_on_the_results": {"notes": ["The remaining notes are on the crystal's structure and ground state.", "The crystal's relaxation began in space group R-3 with 8 atoms in the primitive cell, and didn't keep that symmetry.", "The magnetic order is undecided, since the lowest states are too close to rank with confidence.", "The gap depends on the order: in r²SCAN+U and on the same k-points, another state, with opposed spins and no net moment, has a gap that is 0.24 eV wider.", "The electrons with a U may settle in several states, and this is the lowest that a search found in this cell.", "The crystal has moments on Ru, which has no U, and in our tests on such compounds the gap in r²SCAN+U was typically a third of HSE06's.", "The ground state leaves out spin–orbit coupling, which is strong on Ru, and can change or remove the moments, and with them the order and any gap."]}, "run_times": {"this_property": ["Our DFT code, r²SCAN+U single point with density of states (8 atoms, 392 k-points, 2,340-point k-mesh for the density of states, spin-polarised): 60 s on 16 vCPUs (AMD EPYC)."]}}